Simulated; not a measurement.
{"formula": "YAlSe3", "space_group": "Pm", "property": "electric field gradients and quadrupole couplings", "method": {"name": "r²SCAN+rVV10", "program": "dft", "known_error": "In our tests on 74 crystals, 83 quadrupole couplings of various elements lay typically 10% from the measured ones, and within 25% four times in five, though small ones can be far off."}, "notes": ["The gradients are for atoms at rest. Vzz is the tensor's principal value of largest size. A coupling is the size of eQVzz/h, for the isotope's tabulated quadrupole moment Q (Stone, IAEA, INDC(NDS)-0833, 2021). A site's number counts its element's sites in the structure's order.", "The remaining notes are on the crystal's structure and ground state.", "The gap in r²SCAN+rVV10 is typically 20 to 30% too narrow, by our tests."], "caution": "Some of these results are doubtful; see the notes after them.", "values": {"sites": {"Y1": {"Vzz_1e21_V_per_m2": 7.71, "asymmetry": 0.82}, "Y2": {"Vzz_1e21_V_per_m2": 5.58, "asymmetry": 0.22}, "Al1": {"Vzz_1e21_V_per_m2": 0.73, "asymmetry": 0.38, "Vzz_axis": "at 88° to its shortest bond (to Se)", "isotope": "27Al", "quadrupole_coupling_size_MHz": 2.6, "highest_NQR_line_MHz": 0.761}, "Al2": {"Vzz_1e21_V_per_m2": -1.38, "asymmetry": 0.16, "Vzz_axis": "towards a neighbouring Se", "isotope": "27Al", "quadrupole_coupling_size_MHz": 4.88, "highest_NQR_line_MHz": 1.46}, "Se1": {"Vzz_1e21_V_per_m2": 14.2, "asymmetry": 0.96}, "Se2": {"Vzz_1e21_V_per_m2": 11.4, "asymmetry": 0.9}, "Se3": {"Vzz_1e21_V_per_m2": -4.08, "asymmetry": 0.43}, "Se4": {"Vzz_1e21_V_per_m2": -12.1, "asymmetry": 0.76}, "Se5": {"Vzz_1e21_V_per_m2": 11.6, "asymmetry": 0.21}, "Se6": {"Vzz_1e21_V_per_m2": 14.5, "asymmetry": 0.5}}}, "structure": {"cell": {"a": 7.256, "b": 3.887, "c": 10.224, "beta": 105.87}, "sites": [["Y", "1a", 0, 0, 0], ["Y", "1a", 0.0009, 0, 0.3758], ["Al", "1b", 0.2121, 0.5, 0.6527], ["Al", "1b", 0.5685, 0.5, 0.0159], ["Se", "1a", 0.3619, 0, 0.5849], ["Se", "1a", 0.6326, 0, 0.1611], ["Se", "1b", 0.127, 0.5, 0.2147], ["Se", "1b", 0.2325, 0.5, 0.8936], ["Se", "1b", 0.7407, 0.5, 0.8547], ["Se", "1b", 0.8812, 0.5, 0.5307]], "relaxed_in": "r²SCAN+rVV10", "starting_structure": "a calculated one from the Alexandria database"}, "ground_state": {"method": "r²SCAN+rVV10", "program": "dft", "energy_above_hull_meV_per_atom": 25, "magnetic_order": "none"}, "notes_on_the_results": {"notes": ["By Löwdin's projections, Al1's p orbital along the axis of Vzz holds 0.57 electrons, and the two across it 0.57 each on average; Al2's p orbital along the axis of Vzz holds 0.57 electrons, and the two across it 0.55 each on average. These counts move charge from anions to cations, so they compare only between sites with like neighbours, and to about 0.03 electron. In our tests an imbalance of under 0.2 electron followed the gradient poorly.", "Where the asymmetry is near 1, Vzz's sign and axis say little."]}, "run_times": {"this_property": ["r²SCAN+rVV10 single point with electric field gradients (10 atoms, 140 k-points): 11 s on 16 vCPUs (AMD EPYC).", "r²SCAN+rVV10 single point (10 atoms, 140 k-points): 13 s on 16 vCPUs (AMD EPYC).", "Together these used 6.4 vCPU-minutes."]}}